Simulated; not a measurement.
{"formula": "NdPuSbI2", "space_group": "P3m1", "property": "band gap", "method": {"name": "HSE06, without phonons or spin–orbit coupling", "program": "our DFT code", "known_error": "In our tests HSE06 left no gap in two magnets that are measured to have one of about 1 eV or more."}, "notes": ["The calculation keeps the crystal's symmetry, so it could miss a gap that needs orbitals or charges to order, or atoms to pair.", "The remaining notes are on the crystal's structure and ground state.", "Nd is calculated as trivalent, with its 4f electrons held in the core, so their moment and levels are left out. Its PAW file is pslibrary's, regenerated with an added f projector that was set by agreement with VASP.", "A partly filled 5f shell has several states in r²SCAN, and a calculation can end in one that is up to 0.1 eV per atom above the lowest, with another gap and another ranking of the magnetic orders. In our tests, r²SCAN's volumes for metals with moments on plutonium ran from 6% too small to 10% too large.", "The ground state's moments on plutonium are the spins alone, without the orbital moments that spin–orbit coupling brings. The real moments on plutonium, and their order, may be quite different, and in many such metals they vanish.", "DFT can miss strong correlation in the 5f bands of plutonium, so the real states at the Fermi level may be quite different.", "Without a U, r²SCAN+rVV10 can turn an insulating oxide or halide with moments into a metal.", "The ground state's values with spin–orbit coupling are our DFT code's without it, plus the changes that VASP finds in r²SCAN, since our DFT code can't add it with our PAW files that hold 4f electrons in the core.", "r²SCAN+rVV10 can give a metal moments that are too large, or that the real one lacks, and can choose the wrong order."], "caution": "Some of these results are doubtful; see the notes after them.", "values": {"band_gap_eV": 0.0}, "structure": {"cell": {"a": 4.418, "c": 10.915}, "sites": [["Nd", "1a", 0, 0, 0], ["Pu", "1b", "1/3", "2/3", 0.3286], ["Sb", "1c", "2/3", "1/3", 0.1639], ["I", "1a", 0, 0, 0.5072], ["I", "1b", "1/3", "2/3", 0.8177]], "relaxed_in": "r²SCAN+rVV10", "starting_structure": "a calculated one from the Open Quantum Materials Database"}, "ground_state": {"method": "r²SCAN+rVV10", "program": "our DFT code", "energy_above_hull_meV_per_atom": 3, "band_gap_eV": 0.0, "band_gap_with_spin_orbit_eV": 0.0, "magnetic_order_without_4f_moments": "ferromagnetic", "kind_of_order_is_decided_in_this_method": false}, "notes_on_the_results": {"notes": ["Neither spin has a gap at the Fermi level in HSE06.", "HSE06's state is the lower of two that were found with the d or f orbitals filled differently, by 14 meV per atom.", "The remaining notes are on the crystal's structure and ground state.", "The magnetic order is undecided, since the lowest states are too close to rank with confidence."]}, "run_times": {"this_property": ["Our DFT code, HSE06 single point with band energies, 4 runs (5 atoms, 72 k-points, bands at 2 k-points, spin-polarised): 4.3 to 24 min each on 16 vCPUs (Intel Xeon), summing to 53 min.", "Our DFT code, PBEsol+U single point, 3 runs (5 atoms, 36 k-points, spin-polarised): 11 to 21 s each on 4 vCPUs (Intel Xeon), summing to 49 s.", "Our DFT code, PBEsol+U search for the lowest filling of the orbitals (5 atoms, 36 k-points, spin-polarised, light settings): 2.5 min on 4 vCPUs (Intel Xeon).", "Together these used 14 vCPU-hours."]}}